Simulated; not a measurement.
{"formula": "Ta5Nb4V", "space_group": "P4/mmm", "property": "plasma frequency and Fermi velocity", "method": {"name": "r²SCAN", "program": "The DFT code and BoltzTraP2 26.3.1", "known_error": "In our tests on 28 metals, its plasma frequencies missed the measured ones by 13% in the median and were mostly too high, most of all in the magnets Fe and FeSn, at 1.7 and 2.6 times the measured."}, "notes": ["BoltzTraP2 interpolated the bands from 8514 irreducible k-points. The sums over the Fermi surface are at 300 K, without spin–orbit coupling. The plasma frequency is Drude's, unscreened. All electrons are taken to have one mean free path λ, which isn't calculated. Correlations that make electrons heavier are left out.", "These are the figures of the magnetic order that is given, and can change much with that order.", "The remaining notes are on the crystal's structure and ground state.", "r²SCAN can give a metal moments that are too large, or that the real one lacks, and can choose the wrong order."], "values": {"plasma_frequency_eV": 5.69, "rms_fermi_velocity_1e5_m_per_s": 4.23, "resistivity_times_mean_free_path_1e-16_ohm_m2": 6.91, "lowest_plasma_frequency_eV": 3.82, "highest_plasma_frequency_eV": 6.42, "resistivity_times_mean_free_path_along_best_axis_1e-16_ohm_m2": 5.44, "resistivity_times_mean_free_path_along_worst_axis_1e-16_ohm_m2": 14.9}, "structure": {"cell": {"a": 3.292, "c": 16.325}, "sites": [["Ta", "1a", 0, 0, 0], ["Ta", "2g", 0, 0, 0.2039], ["Ta", "2g", 0, 0, 0.4058], ["Nb", "2h", 0.5, 0.5, 0.1017], ["Nb", "2h", 0.5, 0.5, 0.3047], ["V", "1d", 0.5, 0.5, 0.5]], "relaxed_in": "r²SCAN", "starting_structure": "a calculated one from the Alexandria database"}, "ground_state": {"method": "r²SCAN", "program": "dft", "energy_above_hull_meV_per_atom": 32, "magnetic_order": "antiferromagnetic"}, "notes_on_the_results": {"notes": ["The plasma frequency is 6.42 eV in the ab plane and 3.82 along c, with a root mean square of 5.69. On their own k-mesh, these sums have 1.22 states per eV and atom at the Fermi level.", "The resistivity times λ is 5.44 × 10⁻¹⁶ Ω m² in the ab plane and 14.9 along c, with a harmonic mean of 6.91."]}, "run_times": {"this_property": ["r²SCAN single point with band energies, 47 runs (20 atoms, 256 k-points, spin-polarised): from 44 s (bands at 30 k-points) to 3.4 min (bands at 320 k-points) on 16 vCPUs, summing to 1.8 h.", "BoltzTraP2, band interpolation and Boltzmann transport, 6 runs (20 atoms, 44 bands): from 7 s (30 irreducible k-points) to 80 s (2,990 irreducible k-points) on 4 vCPUs (Intel Xeon), summing to 2.3 min.", "BoltzTraP2, band interpolation and Boltzmann transport (20 atoms, 44 bands, 8,514 irreducible k-points): 8.6 min on 32 vCPUs (AMD EPYC).", "Together these used 34 vCPU-hours."]}}